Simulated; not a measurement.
{"material": "amorphous Tm₀.₅Zn₀.₅O₀.₉₁N₀.₂₃ on 4H-SiC", "family": "amorphous insulators on GaN and silicon carbide", "design": {"channel": "4H-SiC", "host": "Tm", "guest": "Zn", "share": 0.5, "nitrogen": 0.2}, "what": "one periodic stack of amorphous Tm₀.₅Zn₀.₅O₀.₉₁N₀.₂₃ and 4H-SiC(0001), with two interfaces", "formula": "Tm26Zn26C120H24N14O56Si120", "method": "Quenched from the melt with the learned potential PET-MAD, and partly relaxed in r²SCAN (our DFT code) with the channel's inner planes held. The barriers use this stack's line-up, HSE06 edges for the channel, and dielectric-dependent PBE0 edges for the vibrating glass. The channel is two mirrored halves, whose backs are capped with hydrogen and face each other across a gap.", "check_against_measurements": {"summary": "Barriers for holes were compared with 18 photoemission values from three groups, mostly of simple oxides on GaN. A change of insulator within one group's values was 0.63 eV off, against 1.03 eV for predicting no change, but among the metal oxides alone it was hardly better than predicting no change. Barriers for electrons failed the same check (1.6 eV off, no better than no change), and oxynitrides, the interface's own dipole and the other properties are unchecked.", "properties": {"barrier for holes": {"bar": "missed, with an error in a change of 0.63 eV, where 0.5 was allowed and predicting no change gives 1.03", "least_change_taken_as_resolved": "0.65 eV"}}, "failed": {"barrier for electrons": "an error in a change of 1.63 eV, against a bar of 0.50 and 1.60 for predicting no change"}}, "known_limit": "Against 12 measured cases on GaN and SiC, ten of this method's conduction edges were within about 0.8 eV, as often high as low. MgO's was about 3 eV too low, and that of an oxide of Al and Ti 1.5 eV too high. So a change in the barrier for electrons between insulators was no better than predicting none. Where our DFT code holds a lanthanide's 4f shell in the core, it uses pslibrary's PAW files with an added f projector. That projector was set by agreement with VASP, so a repeat in VASP isn't wholly independent.", "caveats": ["The learned potential treated Tm as Lu. DFT has Tm with its 4f shell in the core, so the edges leave out any 4f levels.", "By our own rule, a cell is partly crystallised if its cations' strongest Bragg peak is over half a perfect crystal's. Glassy ones have 0.15 to 0.4 of it, and some lie between.", "The hybrid's gaps of these glasses can miss those of real films by about 2 eV either way. Silica's is 9.9 eV against a measured 8.9 (Afanas'ev and Stesmans, 2000), and MgO's barriers on GaN are 2.3 eV for holes and 0.1 for electrons, against a measured 1.2 and 2.8 (Supardan and colleagues, 2019)."], "quench_ps": 14.1, "partly_crystallised": false, "strongest_bragg_peak_of_the_cations": 0.238, "barriers_ev": {"electrons": -1.399, "holes": 1.582}, "r2scan_gap_at_one_k_point_ev": 0.475, "largest_force_left_ev_angstrom": 0.039, "structure_from_learned_potential": {"lattice_angstrom": [[9.228, 5.328, 0.0], [-9.228, 5.328, 0.0], [0.0, 0.0, 46.061]], "sites_fractional": [["Si", 0.9983, 0.5024, 0.5944], ["Si", 0.1635, 0.8338, 0.5951], ["Si", 0.9993, 0.0045, 0.5936], ["Si", 0.1655, 0.3354, 0.5946], ["Si", 0.3281, 0.6691, 0.5952], ["Si", 0.331, 0.1661, 0.597], ["Si", 0.4985, 0.5049, 0.5949], ["Si", 0.6639, 0.8348, 0.5952], ["Si", 0.4975, 0.0012, 0.595], ["Si", 0.6643, 0.3379, 0.596], ["Si", 0.8306, 0.6712, 0.5937], ["Si", 0.8292, 0.1707, 0.5933], ["C", 0.1635, 0.6676, 0.5807], ["C", 0.3313, 0.0009, 0.5814], ["C", 0.1667, 0.1697, 0.5814], ["C", 0.3312, 0.5027, 0.5816], ["C", 0.4976, 0.834, 0.5818], ["C", 0.4969, 0.3361, 0.5822], ["C", 0.6638, 0.6694, 0.581], ["C", 0.8302, 0.0023, 0.5813], ["C", 0.6631, 0.1698, 0.5811], ["C", 0.8319, 0.5034, 0.5815], ["C", 0.9979, 0.8367, 0.5808], ["C", 0.9989, 0.3354, 0.5812], ["Si", 0.1662, 0.6669, 0.5402], ["Si", 0.3331, 0.0004, 0.5406], ["Si", 0.1672, 0.1673, 0.5404], ["Si", 0.333, 0.5003, 0.5404], ["Si", 0.4994, 0.8333, 0.5405], ["Si", 0.4993, 0.3335, 0.5409], ["Si", 0.6659, 0.6669, 0.5401], ["Si", 0.8325, 0.0001, 0.5402], ["Si", 0.6656, 0.1673, 0.5403], ["Si", 0.833, 0.5004, 0.5404], ["Si", 0.9999, 0.8339, 0.5401], ["Si", 0.0, 0.3338, 0.5401], ["C", 0.1667, 0.5, 0.5267], ["C", 0.3333, 0.8333, 0.5267], ["C", 0.1667, 1.0, 0.5267], ["C", 0.3333, 0.3333, 0.5267], ["C", 0.5, 0.6667, 0.5267], ["C", 0.5, 0.1667, 0.5267], ["C", 0.6667, 0.5, 0.5267], ["C", 0.8333, 0.8333, 0.5267], ["C", 0.6667, 1.0, 0.5267], ["C", 0.8333, 0.3333, 0.5267], ["C", 0.0, 0.6667, 0.5267], ["C", 0.0, 0.1667, 0.5267], ["Si", 0.1667, 0.5, 0.4856], ["Si", 0.3333, 0.8333, 0.4856], ["Si", 0.1667, 1.0, 0.4856], ["Si", 0.3333, 0.3333, 0.4856], ["Si", 0.5, 0.6667, 0.4856], ["Si", 0.5, 0.1667, 0.4856], ["Si", 0.6667, 0.5, 0.4856], ["Si", 0.8333, 0.8333, 0.4856], ["Si", 0.6667, 1.0, 0.4856], ["Si", 0.8333, 0.3333, 0.4856], ["Si", 0.0, 0.6667, 0.4856], ["Si", 0.0, 0.1667, 0.4856], ["C", 0.1667, 0.6667, 0.4719], ["C", 0.3333, 0.0, 0.4719], ["C", 0.1667, 0.1667, 0.4719], ["C", 0.3333, 0.5, 0.4719], ["C", 0.5, 0.8333, 0.4719], ["C", 0.5, 0.3333, 0.4719], ["C", 0.6667, 0.6667, 0.4719], ["C", 0.8333, 0.0, 0.4719], ["C", 0.6667, 0.1667, 0.4719], ["C", 0.8333, 0.5, 0.4719], ["C", 0.0, 0.8333, 0.4719], ["C", 0.0, 0.3333, 0.4719], ["Si", 0.1667, 0.6667, 0.4309], ["Si", 0.3333, 0.0, 0.4309], ["Si", 0.1667, 0.1667, 0.4309], ["Si", 0.3333, 0.5, 0.4309], ["Si", 0.5, 0.8333, 0.4309], ["Si", 0.5, 0.3333, 0.4309], ["Si", 0.6667, 0.6667, 0.4309], ["Si", 0.8333, 0.0, 0.4309], ["Si", 0.6667, 0.1667, 0.4309], ["Si", 0.8333, 0.5, 0.4309], ["Si", 0.0, 0.8333, 0.4309], ["Si", 0.0, 0.3333, 0.4309], ["C", 1.0, 0.5, 0.4174], ["C", 0.1667, 0.8333, 0.4174], ["C", 0.0, 0.0, 0.4174], ["C", 0.1667, 0.3333, 0.4174], ["C", 0.3333, 0.6667, 0.4174], ["C", 0.3333, 0.1667, 0.4174], ["C", 0.5, 0.5, 0.4174], ["C", 0.6667, 0.8333, 0.4174], ["C", 0.5, 1.0, 0.4174], ["C", 0.6667, 0.3333, 0.4174], ["C", 0.8333, 0.6667, 0.4174], ["C", 0.8333, 0.1667, 0.4174], ["Si", 1.0, 0.5, 0.3763], ["Si", 0.1667, 0.8333, 0.3763], ["Si", 0.0, 0.0, 0.3763], ["Si", 0.1667, 0.3333, 0.3763], ["Si", 0.3333, 0.6667, 0.3763], ["Si", 0.3333, 0.1667, 0.3763], ["Si", 0.5, 0.5, 0.3763], ["Si", 0.6667, 0.8333, 0.3763], ["Si", 0.5, 1.0, 0.3763], ["Si", 0.6667, 0.3333, 0.3763], ["Si", 0.8333, 0.6667, 0.3763], ["Si", 0.8333, 0.1667, 0.3763], ["C", 0.1667, 0.6667, 0.3626], ["C", 0.3333, 0.0, 0.3626], ["C", 0.1667, 0.1667, 0.3626], ["C", 0.3333, 0.5, 0.3626], ["C", 0.5, 0.8333, 0.3626], ["C", 0.5, 0.3333, 0.3626], ["C", 0.6667, 0.6667, 0.3626], ["C", 0.8333, 0.0, 0.3626], ["C", 0.6667, 0.1667, 0.3626], ["C", 0.8333, 0.5, 0.3626], ["C", 0.0, 0.8333, 0.3626], ["C", 0.0, 0.3333, 0.3626], ["H", 0.1667, 0.6667, 0.3394], ["H", 0.3333, 0.0, 0.3394], ["H", 0.1667, 0.1667, 0.3394], ["H", 0.3333, 0.5, 0.3394], ["H", 0.5, 0.8333, 0.3394], ["H", 0.5, 0.3333, 0.3394], ["H", 0.6667, 0.6667, 0.3394], ["H", 0.8333, 0.0, 0.3394], ["H", 0.6667, 0.1667, 0.3394], ["H", 0.8333, 0.5, 0.3394], ["H", 0.0, 0.8333, 0.3394], ["H", 0.0, 0.3333, 0.3394], ["Si", 0.0043, 0.5054, 0.9987], ["Si", 0.168, 0.8376, 0.9996], ["Si", 0.0003, 0.001, 0.9999], ["Si", 0.165, 0.3336, 0.9982], ["Si", 0.3338, 0.6672, 0.9988], ["Si", 0.3322, 0.1693, 0.9998], ["Si", 0.4986, 0.4982, 0.0006], ["Si", 0.6691, 0.8365, 0.9994], ["Si", 0.496, 0.0003, 0.9994], ["Si", 0.6678, 0.3313, 0.0004], ["Si", 0.8306, 0.6674, 0.0013], ["Si", 0.8338, 0.1662, 0.0001], ["C", 0.1693, 0.6703, 0.013], ["C", 0.3311, 0.0029, 0.0139], ["C", 0.1656, 0.1686, 0.0132], ["C", 0.3316, 0.499, 0.013], ["C", 0.5, 0.8329, 0.0131], ["C", 0.5011, 0.3332, 0.0135], ["C", 0.6646, 0.6668, 0.0139], ["C", 0.835, 0.0012, 0.0138], ["C", 0.6676, 0.1665, 0.014], ["C", 0.8345, 0.5012, 0.0134], ["C", 0.9989, 0.8338, 0.0136], ["C", 0.0007, 0.3359, 0.0127], ["Si", 0.1675, 0.6675, 0.0542], ["Si", 0.3329, 0.0004, 0.0545], ["Si", 0.1663, 0.1671, 0.0543], ["Si", 0.3327, 0.4998, 0.0542], ["Si", 0.4998, 0.833, 0.0541], ["Si", 0.5002, 0.333, 0.0546], ["Si", 0.666, 0.6668, 0.0547], ["Si", 0.8335, 0.0002, 0.0546], ["Si", 0.6669, 0.1665, 0.0546], ["Si", 0.8338, 0.5, 0.0545], ["Si", 0.0, 0.8336, 0.0546], ["Si", 0.0003, 0.334, 0.0541], ["C", 0.1667, 0.5, 0.0682], ["C", 0.3333, 0.8333, 0.0682], ["C", 0.1667, 1.0, 0.0682], ["C", 0.3333, 0.3333, 0.0682], ["C", 0.5, 0.6667, 0.0682], ["C", 0.5, 0.1667, 0.0682], ["C", 0.6667, 0.5, 0.0682], ["C", 0.8333, 0.8333, 0.0682], ["C", 0.6667, 1.0, 0.0682], ["C", 0.8333, 0.3333, 0.0682], ["C", 0.0, 0.6667, 0.0682], ["C", 0.0, 0.1667, 0.0682], ["Si", 0.1667, 0.5, 0.1093], ["Si", 0.3333, 0.8333, 0.1093], ["Si", 0.1667, 1.0, 0.1093], ["Si", 0.3333, 0.3333, 0.1093], ["Si", 0.5, 0.6667, 0.1093], ["Si", 0.5, 0.1667, 0.1093], ["Si", 0.6667, 0.5, 0.1093], ["Si", 0.8333, 0.8333, 0.1093], ["Si", 0.6667, 1.0, 0.1093], ["Si", 0.8333, 0.3333, 0.1093], ["Si", 0.0, 0.6667, 0.1093], ["Si", 0.0, 0.1667, 0.1093], ["C", 0.1667, 0.6667, 0.123], ["C", 0.3333, 0.0, 0.123], ["C", 0.1667, 0.1667, 0.123], ["C", 0.3333, 0.5, 0.123], ["C", 0.5, 0.8333, 0.123], ["C", 0.5, 0.3333, 0.123], ["C", 0.6667, 0.6667, 0.123], ["C", 0.8333, 0.0, 0.123], ["C", 0.6667, 0.1667, 0.123], ["C", 0.8333, 0.5, 0.123], ["C", 0.0, 0.8333, 0.123], ["C", 0.0, 0.3333, 0.123], ["Si", 0.1667, 0.6667, 0.164], ["Si", 0.3333, 0.0, 0.164], ["Si", 0.1667, 0.1667, 0.164], ["Si", 0.3333, 0.5, 0.164], ["Si", 0.5, 0.8333, 0.164], ["Si", 0.5, 0.3333, 0.164], ["Si", 0.6667, 0.6667, 0.164], ["Si", 0.8333, 0.0, 0.164], ["Si", 0.6667, 0.1667, 0.164], ["Si", 0.8333, 0.5, 0.164], ["Si", 0.0, 0.8333, 0.164], ["Si", 0.0, 0.3333, 0.164], ["C", 1.0, 0.5, 0.1775], ["C", 0.1667, 0.8333, 0.1775], ["C", 0.0, 0.0, 0.1775], ["C", 0.1667, 0.3333, 0.1775], ["C", 0.3333, 0.6667, 0.1775], ["C", 0.3333, 0.1667, 0.1775], ["C", 0.5, 0.5, 0.1775], ["C", 0.6667, 0.8333, 0.1775], ["C", 0.5, 1.0, 0.1775], ["C", 0.6667, 0.3333, 0.1775], ["C", 0.8333, 0.6667, 0.1775], ["C", 0.8333, 0.1667, 0.1775], ["Si", 1.0, 0.5, 0.2187], ["Si", 0.1667, 0.8333, 0.2187], ["Si", 0.0, 0.0, 0.2187], ["Si", 0.1667, 0.3333, 0.2187], ["Si", 0.3333, 0.6667, 0.2187], ["Si", 0.3333, 0.1667, 0.2187], ["Si", 0.5, 0.5, 0.2187], ["Si", 0.6667, 0.8333, 0.2187], ["Si", 0.5, 1.0, 0.2187], ["Si", 0.6667, 0.3333, 0.2187], ["Si", 0.8333, 0.6667, 0.2187], ["Si", 0.8333, 0.1667, 0.2187], ["C", 0.1667, 0.6667, 0.2323], ["C", 0.3333, 0.0, 0.2323], ["C", 0.1667, 0.1667, 0.2323], ["C", 0.3333, 0.5, 0.2323], ["C", 0.5, 0.8333, 0.2323], ["C", 0.5, 0.3333, 0.2323], ["C", 0.6667, 0.6667, 0.2323], ["C", 0.8333, 0.0, 0.2323], ["C", 0.6667, 0.1667, 0.2323], ["C", 0.8333, 0.5, 0.2323], ["C", 0.0, 0.8333, 0.2323], ["C", 0.0, 0.3333, 0.2323], ["H", 0.1667, 0.6667, 0.2556], ["H", 0.3333, 0.0, 0.2556], ["H", 0.1667, 0.1667, 0.2556], ["H", 0.3333, 0.5, 0.2556], ["H", 0.5, 0.8333, 0.2556], ["H", 0.5, 0.3333, 0.2556], ["H", 0.6667, 0.6667, 0.2556], ["H", 0.8333, 0.0, 0.2556], ["H", 0.6667, 0.1667, 0.2556], ["H", 0.8333, 0.5, 0.2556], ["H", 0.0, 0.8333, 0.2556], ["H", 0.0, 0.3333, 0.2556], ["O", 0.8242, 0.1745, 0.6294], ["Zn", 0.1989, 0.2499, 0.8593], ["O", 0.6438, 0.1831, 0.6911], ["Tm", 0.1542, 0.6691, 0.6621], ["N", 0.2763, 0.6865, 0.8928], ["N", 0.1686, 0.0595, 0.8384], ["Zn", 0.4941, 0.3376, 0.6512], ["Tm", 0.1624, 0.1581, 0.9336], ["N", 0.5369, 0.3017, 0.7406], ["Tm", 0.1697, 0.18, 0.663], ["Zn", 0.8204, 0.0069, 0.6494], ["N", 0.6813, 0.8415, 0.9622], ["Tm", 0.8854, 0.4971, 0.8836], ["Tm", 0.8389, 0.67, 0.7158], ["N", 0.0121, 0.5123, 0.9612], ["Zn", 0.6498, 0.1702, 0.6506], ["O", 0.7334, 0.5671, 0.8475], ["Tm", 0.8485, 0.8531, 0.9343], ["Zn", 0.8567, 0.9985, 0.7077], ["Tm", 0.2606, 0.7146, 0.8411], ["N", 0.3269, 0.1618, 0.6342], ["Zn", 0.2393, 0.0286, 0.8716], ["O", 0.4092, 0.3808, 0.8576], ["Tm", 0.8319, 0.1551, 0.8865], ["O", 0.4808, 0.5144, 0.7948], ["Tm", 0.5843, 0.3283, 0.8493], ["O", 0.3534, 0.3546, 0.6819], ["N", 0.8197, 0.5694, 0.7843], ["O", 0.6708, 0.8358, 0.6313], ["Zn", 0.8484, 0.332, 0.948], ["O", 0.961, 0.3905, 0.7796], ["Zn", 0.8868, 0.6021, 0.8217], ["Zn", 0.631, 0.974, 0.7538], ["Tm", 0.3963, 0.0072, 0.7934], ["O", 0.8689, 0.4528, 0.7301], ["O", 0.4744, 0.7237, 0.8425], ["O", 0.2846, 0.8552, 0.6897], ["O", 0.2228, 0.5083, 0.8192], ["O", 0.9422, 0.3659, 0.9081], ["O", 0.9518, 0.1499, 0.6773], ["O", 0.7271, 0.9585, 0.8578], ["O", 0.5008, 0.0012, 0.6306], ["O", 0.2176, 0.3351, 0.9025], ["O", 0.676, 0.3374, 0.9642], ["O", 0.6374, 0.0191, 0.9065], ["Zn", 0.0906, 0.9922, 0.7992], ["Zn", 0.4171, 0.5288, 0.8331], ["Tm", 0.7224, 0.3359, 0.7731], ["O", 0.6551, 0.5136, 0.6861], ["Zn", 0.5111, 0.6742, 0.948], ["O", 0.667, 0.6586, 0.7403], ["Zn", 0.7014, 0.6288, 0.8825], ["O", 0.6323, 0.0942, 0.7875], ["Tm", 0.3337, 0.5222, 0.6607], ["O", 0.2967, 0.4093, 0.7492], ["O", 0.6533, 0.4002, 0.8955], ["O", 0.8771, 0.6698, 0.9104], ["O", 0.2319, 0.7629, 0.7945], ["O", 0.0029, 0.001, 0.9637], ["O", 0.5485, 0.7945, 0.7792], ["O", 0.7856, 0.3071, 0.8526], ["Tm", 0.9976, 0.8463, 0.6574], ["Tm", 0.6128, 0.929, 0.8192], ["O", 0.1646, 0.3383, 0.6307], ["O", 0.9434, 0.0248, 0.901], ["Zn", 0.6897, 0.3694, 0.7066], ["O", 0.0224, 0.5808, 0.8447], ["N", 0.2411, 0.0034, 0.9102], ["O", 0.1946, 0.6008, 0.7413], ["O", 0.9955, 0.4959, 0.6304], ["Tm", 0.2183, 0.9543, 0.7249], ["Zn", 0.6685, 0.6787, 0.6567], ["Zn", 0.5253, 0.1246, 0.7241], ["O", 0.5008, 0.5201, 0.6313], ["Zn", 0.358, 0.0288, 0.9442], ["N", 0.8392, 0.0985, 0.7397], ["N", 0.1565, 0.8262, 0.6316], ["O", 0.1626, 0.8446, 0.964], ["Zn", 0.8833, 0.0295, 0.7721], ["N", 0.5752, 0.6534, 0.9074], ["O", 0.0326, 0.7872, 0.7402], ["Tm", 0.9347, 0.9803, 0.8507], ["N", 0.4905, 0.0027, 0.9637], ["O", 0.001, 0.2075, 0.849], ["Zn", 0.2451, 0.8304, 0.9058], ["O", 0.8332, 0.162, 0.9642], ["O", 0.2423, 0.0615, 0.7703], ["Tm", 0.696, 0.6862, 0.7842], ["O", 0.3299, 0.6486, 0.9626], ["Tm", 0.3326, 0.596, 0.777], ["Zn", 0.8211, 0.5072, 0.6511], ["Zn", 0.0044, 0.678, 0.9469], ["O", 0.8244, 0.6783, 0.6295], ["O", 0.5012, 0.4958, 0.9646], ["O", 0.4329, 0.9472, 0.8355], ["Zn", 0.3551, 0.7545, 0.7159], ["O", 0.3154, 0.6641, 0.6307], ["O", 0.1617, 0.3293, 0.9621], ["Tm", 0.526, 0.8154, 0.8865], ["O", 0.1261, 0.0056, 0.6905], ["O", 0.9571, 0.6487, 0.6785], ["Zn", 0.4096, 0.4754, 0.8952], ["O", 0.5198, 0.2556, 0.805], ["N", 0.8782, 0.9182, 0.8029], ["Tm", 0.0419, 0.6341, 0.7677], ["O", 0.9969, 0.0116, 0.6296], ["O", 0.3248, 0.1769, 0.9641], ["N", 0.6653, 0.3439, 0.6332], ["O", 0.1202, 0.462, 0.6838], ["O", 0.8155, 0.8265, 0.6856], ["O", 0.4252, 0.9396, 0.7423], ["Tm", 0.9907, 0.3736, 0.8248], ["Zn", 0.9888, 0.3266, 0.6537], ["Tm", 0.1688, 0.4966, 0.9313], ["O", 0.8251, 0.6685, 0.9649], ["Tm", 0.3888, 0.2985, 0.7746], ["O", 0.4415, 0.6536, 0.6968], ["Zn", 0.6465, 0.9958, 0.9478], ["Tm", 0.658, 0.4858, 0.938], ["Zn", 0.3285, 0.9875, 0.6498], ["Tm", 0.4788, 0.4909, 0.718], ["Tm", 0.027, 0.38, 0.7286]]}, "structure_after_r2scan": {"lattice_angstrom": [[9.228, 5.328, 0.0], [-9.228, 5.328, 0.0], [0.0, 0.0, 46.061]], "sites_fractional": [["Si", 0.9999, 0.5004, 0.5944], ["Si", 0.1649, 0.8315, 0.5953], ["Si", 0.0003, 0.0025, 0.5938], ["Si", 0.167, 0.3331, 0.5946], ["Si", 0.3301, 0.6673, 0.5951], ["Si", 0.3325, 0.1642, 0.5967], ["Si", 0.5008, 0.5035, 0.5948], ["Si", 0.6657, 0.8337, 0.5953], ["Si", 0.4993, 0.9987, 0.5948], ["Si", 0.6658, 0.3351, 0.5959], ["Si", 0.8313, 0.6684, 0.5937], ["Si", 0.8314, 0.169, 0.5932], ["C", 0.1651, 0.6659, 0.5809], ["C", 0.3327, 0.999, 0.5815], ["C", 0.1676, 0.1676, 0.5814], ["C", 0.333, 0.501, 0.5818], ["C", 0.4991, 0.8322, 0.5818], ["C", 0.4986, 0.3346, 0.5822], ["C", 0.6654, 0.6682, 0.581], ["C", 0.8319, 0.0009, 0.5814], ["C", 0.6647, 0.1677, 0.5811], ["C", 0.8332, 0.5013, 0.5815], ["C", 0.9988, 0.8346, 0.5811], ["C", 0.0005, 0.3339, 0.5811], ["Si", 0.1665, 0.6666, 0.5402], ["Si", 0.3332, 0.9999, 0.5406], ["Si", 0.1673, 0.1668, 0.5404], ["Si", 0.3332, 0.5, 0.5404], ["Si", 0.4996, 0.8329, 0.5405], ["Si", 0.4995, 0.3332, 0.5408], ["Si", 0.6661, 0.6669, 0.5401], ["Si", 0.8327, 0.9998, 0.5402], ["Si", 0.6658, 0.1669, 0.5402], ["Si", 0.8332, 0.5001, 0.5404], ["Si", 0.0001, 0.8335, 0.5402], ["Si", 0.0004, 0.3336, 0.5401], ["C", 0.1667, 0.5, 0.5267], ["C", 0.3333, 0.8333, 0.5267], ["C", 0.1667, 1.0, 0.5267], ["C", 0.3333, 0.3333, 0.5267], ["C", 0.5, 0.6667, 0.5267], ["C", 0.5, 0.1667, 0.5267], ["C", 0.6667, 0.5, 0.5267], ["C", 0.8333, 0.8333, 0.5267], ["C", 0.6667, 1.0, 0.5267], ["C", 0.8333, 0.3333, 0.5267], ["C", 0.0, 0.6667, 0.5267], ["C", 0.0, 0.1667, 0.5267], ["Si", 0.1667, 0.5, 0.4856], ["Si", 0.3333, 0.8333, 0.4856], ["Si", 0.1667, 1.0, 0.4856], ["Si", 0.3333, 0.3333, 0.4856], ["Si", 0.5, 0.6667, 0.4856], ["Si", 0.5, 0.1667, 0.4856], ["Si", 0.6667, 0.5, 0.4856], ["Si", 0.8333, 0.8333, 0.4856], ["Si", 0.6667, 1.0, 0.4856], ["Si", 0.8333, 0.3333, 0.4856], ["Si", 0.0, 0.6667, 0.4856], ["Si", 0.0, 0.1667, 0.4856], ["C", 0.1667, 0.6667, 0.4719], ["C", 0.3333, 0.0, 0.4719], ["C", 0.1667, 0.1667, 0.4719], ["C", 0.3333, 0.5, 0.4719], ["C", 0.5, 0.8333, 0.4719], ["C", 0.5, 0.3333, 0.4719], ["C", 0.6667, 0.6667, 0.4719], ["C", 0.8333, 0.0, 0.4719], ["C", 0.6667, 0.1667, 0.4719], ["C", 0.8333, 0.5, 0.4719], ["C", 0.0, 0.8333, 0.4719], ["C", 0.0, 0.3333, 0.4719], ["Si", 0.1667, 0.6667, 0.4309], ["Si", 0.3333, 0.0, 0.4309], ["Si", 0.1667, 0.1667, 0.4309], ["Si", 0.3333, 0.5, 0.4309], ["Si", 0.5, 0.8333, 0.4309], ["Si", 0.5, 0.3333, 0.4309], ["Si", 0.6667, 0.6667, 0.4309], ["Si", 0.8333, 0.0, 0.4309], ["Si", 0.6667, 0.1667, 0.4309], ["Si", 0.8333, 0.5, 0.4309], ["Si", 0.0, 0.8333, 0.4309], ["Si", 0.0, 0.3333, 0.4309], ["C", 1.0, 0.5, 0.4174], ["C", 0.1667, 0.8333, 0.4174], ["C", 0.0, 0.0, 0.4174], ["C", 0.1667, 0.3333, 0.4174], ["C", 0.3333, 0.6667, 0.4174], ["C", 0.3333, 0.1667, 0.4174], ["C", 0.5, 0.5, 0.4174], ["C", 0.6667, 0.8333, 0.4174], ["C", 0.5, 1.0, 0.4174], ["C", 0.6667, 0.3333, 0.4174], ["C", 0.8333, 0.6667, 0.4174], ["C", 0.8333, 0.1667, 0.4174], ["Si", 1.0, 0.5, 0.3763], ["Si", 0.1667, 0.8333, 0.3763], ["Si", 0.0, 0.0, 0.3763], ["Si", 0.1667, 0.3333, 0.3763], ["Si", 0.3333, 0.6667, 0.3763], ["Si", 0.3333, 0.1667, 0.3763], ["Si", 0.5, 0.5, 0.3763], ["Si", 0.6667, 0.8333, 0.3763], ["Si", 0.5, 1.0, 0.3763], ["Si", 0.6667, 0.3333, 0.3763], ["Si", 0.8333, 0.6667, 0.3763], ["Si", 0.8333, 0.1667, 0.3763], ["C", 0.1667, 0.6667, 0.3626], ["C", 0.3333, 0.0, 0.3626], ["C", 0.1667, 0.1667, 0.3626], ["C", 0.3333, 0.5, 0.3626], ["C", 0.5, 0.8333, 0.3626], ["C", 0.5, 0.3333, 0.3626], ["C", 0.6667, 0.6667, 0.3626], ["C", 0.8333, 0.0, 0.3626], ["C", 0.6667, 0.1667, 0.3626], ["C", 0.8333, 0.5, 0.3626], ["C", 0.0, 0.8333, 0.3626], ["C", 0.0, 0.3333, 0.3626], ["H", 0.1667, 0.6667, 0.3394], ["H", 0.3333, 0.0, 0.3394], ["H", 0.1667, 0.1667, 0.3394], ["H", 0.3333, 0.5, 0.3394], ["H", 0.5, 0.8333, 0.3394], ["H", 0.5, 0.3333, 0.3394], ["H", 0.6667, 0.6667, 0.3394], ["H", 0.8333, 0.0, 0.3394], ["H", 0.6667, 0.1667, 0.3394], ["H", 0.8333, 0.5, 0.3394], ["H", 0.0, 0.8333, 0.3394], ["H", 0.0, 0.3333, 0.3394], ["Si", 0.0049, 0.5037, 0.9992], ["Si", 0.1685, 0.8357, 0.0], ["Si", 0.0005, 0.999, 0.0003], ["Si", 0.1659, 0.3312, 0.9988], ["Si", 0.3346, 0.6656, 0.9993], ["Si", 0.3331, 0.1668, 0.0], ["Si", 0.4993, 0.4959, 0.0009], ["Si", 0.6694, 0.8346, 0.9999], ["Si", 0.497, 0.9982, 0.9997], ["Si", 0.6684, 0.3293, 0.0009], ["Si", 0.8314, 0.6655, 0.0016], ["Si", 0.8342, 0.1643, 0.0005], ["C", 0.17, 0.6688, 0.0131], ["C", 0.3321, 0.0011, 0.014], ["C", 0.1663, 0.1665, 0.0133], ["C", 0.3326, 0.4974, 0.0131], ["C", 0.5006, 0.8314, 0.0134], ["C", 0.5014, 0.3312, 0.0136], ["C", 0.6652, 0.665, 0.014], ["C", 0.8356, 0.9997, 0.014], ["C", 0.6679, 0.1645, 0.0141], ["C", 0.8351, 0.4998, 0.0135], ["C", 0.9993, 0.8321, 0.0137], ["C", 0.0014, 0.3341, 0.0128], ["Si", 0.1676, 0.6672, 0.0543], ["Si", 0.333, 0.0001, 0.0546], ["Si", 0.1663, 0.1666, 0.0544], ["Si", 0.3329, 0.4994, 0.0544], ["Si", 0.4999, 0.8327, 0.0543], ["Si", 0.5001, 0.3326, 0.0547], ["Si", 0.6661, 0.6665, 0.0548], ["Si", 0.8335, 0.9999, 0.0547], ["Si", 0.6668, 0.1661, 0.0547], ["Si", 0.8339, 0.4998, 0.0546], ["Si", 1.0, 0.8333, 0.0547], ["Si", 0.0003, 0.3336, 0.0542], ["C", 0.1667, 0.5, 0.0682], ["C", 0.3333, 0.8333, 0.0682], ["C", 0.1667, 1.0, 0.0682], ["C", 0.3333, 0.3333, 0.0682], ["C", 0.5, 0.6667, 0.0682], ["C", 0.5, 0.1667, 0.0682], ["C", 0.6667, 0.5, 0.0682], ["C", 0.8333, 0.8333, 0.0682], ["C", 0.6667, 1.0, 0.0682], ["C", 0.8333, 0.3333, 0.0682], ["C", 0.0, 0.6667, 0.0682], ["C", 0.0, 0.1667, 0.0682], ["Si", 0.1667, 0.5, 0.1093], ["Si", 0.3333, 0.8333, 0.1093], ["Si", 0.1667, 1.0, 0.1093], ["Si", 0.3333, 0.3333, 0.1093], ["Si", 0.5, 0.6667, 0.1093], ["Si", 0.5, 0.1667, 0.1093], ["Si", 0.6667, 0.5, 0.1093], ["Si", 0.8333, 0.8333, 0.1093], ["Si", 0.6667, 1.0, 0.1093], ["Si", 0.8333, 0.3333, 0.1093], ["Si", 0.0, 0.6667, 0.1093], ["Si", 0.0, 0.1667, 0.1093], ["C", 0.1667, 0.6667, 0.123], ["C", 0.3333, 0.0, 0.123], ["C", 0.1667, 0.1667, 0.123], ["C", 0.3333, 0.5, 0.123], ["C", 0.5, 0.8333, 0.123], ["C", 0.5, 0.3333, 0.123], ["C", 0.6667, 0.6667, 0.123], ["C", 0.8333, 0.0, 0.123], ["C", 0.6667, 0.1667, 0.123], ["C", 0.8333, 0.5, 0.123], ["C", 0.0, 0.8333, 0.123], ["C", 0.0, 0.3333, 0.123], ["Si", 0.1667, 0.6667, 0.164], ["Si", 0.3333, 0.0, 0.164], ["Si", 0.1667, 0.1667, 0.164], ["Si", 0.3333, 0.5, 0.164], ["Si", 0.5, 0.8333, 0.164], ["Si", 0.5, 0.3333, 0.164], ["Si", 0.6667, 0.6667, 0.164], ["Si", 0.8333, 0.0, 0.164], ["Si", 0.6667, 0.1667, 0.164], ["Si", 0.8333, 0.5, 0.164], ["Si", 0.0, 0.8333, 0.164], ["Si", 0.0, 0.3333, 0.164], ["C", 1.0, 0.5, 0.1775], ["C", 0.1667, 0.8333, 0.1775], ["C", 0.0, 0.0, 0.1775], ["C", 0.1667, 0.3333, 0.1775], ["C", 0.3333, 0.6667, 0.1775], ["C", 0.3333, 0.1667, 0.1775], ["C", 0.5, 0.5, 0.1775], ["C", 0.6667, 0.8333, 0.1775], ["C", 0.5, 1.0, 0.1775], ["C", 0.6667, 0.3333, 0.1775], ["C", 0.8333, 0.6667, 0.1775], ["C", 0.8333, 0.1667, 0.1775], ["Si", 1.0, 0.5, 0.2187], ["Si", 0.1667, 0.8333, 0.2187], ["Si", 0.0, 0.0, 0.2187], ["Si", 0.1667, 0.3333, 0.2187], ["Si", 0.3333, 0.6667, 0.2187], ["Si", 0.3333, 0.1667, 0.2187], ["Si", 0.5, 0.5, 0.2187], ["Si", 0.6667, 0.8333, 0.2187], ["Si", 0.5, 1.0, 0.2187], ["Si", 0.6667, 0.3333, 0.2187], ["Si", 0.8333, 0.6667, 0.2187], ["Si", 0.8333, 0.1667, 0.2187], ["C", 0.1667, 0.6667, 0.2323], ["C", 0.3333, 0.0, 0.2323], ["C", 0.1667, 0.1667, 0.2323], ["C", 0.3333, 0.5, 0.2323], ["C", 0.5, 0.8333, 0.2323], ["C", 0.5, 0.3333, 0.2323], ["C", 0.6667, 0.6667, 0.2323], ["C", 0.8333, 0.0, 0.2323], ["C", 0.6667, 0.1667, 0.2323], ["C", 0.8333, 0.5, 0.2323], ["C", 0.0, 0.8333, 0.2323], ["C", 0.0, 0.3333, 0.2323], ["H", 0.1667, 0.6667, 0.2556], ["H", 0.3333, 0.0, 0.2556], ["H", 0.1667, 0.1667, 0.2556], ["H", 0.3333, 0.5, 0.2556], ["H", 0.5, 0.8333, 0.2556], ["H", 0.5, 0.3333, 0.2556], ["H", 0.6667, 0.6667, 0.2556], ["H", 0.8333, 0.0, 0.2556], ["H", 0.6667, 0.1667, 0.2556], ["H", 0.8333, 0.5, 0.2556], ["H", 0.0, 0.8333, 0.2556], ["H", 0.0, 0.3333, 0.2556], ["O", 0.8292, 0.1731, 0.6294], ["Zn", 0.2086, 0.2456, 0.8608], ["O", 0.6676, 0.1675, 0.6908], ["Tm", 0.1614, 0.6673, 0.6621], ["N", 0.286, 0.6807, 0.8931], ["N", 0.1827, 0.0611, 0.839], ["Zn", 0.4973, 0.3324, 0.651], ["Tm", 0.1634, 0.1528, 0.9344], ["N", 0.5371, 0.2612, 0.7403], ["Tm", 0.1706, 0.1733, 0.6631], ["Zn", 0.8229, 0.0075, 0.6493], ["N", 0.6822, 0.8375, 0.9626], ["Tm", 0.8985, 0.495, 0.8843], ["Tm", 0.8457, 0.6484, 0.7163], ["N", 0.0137, 0.5093, 0.9614], ["Zn", 0.653, 0.1657, 0.65], ["O", 0.7437, 0.5611, 0.8465], ["Tm", 0.8483, 0.846, 0.9349], ["Zn", 0.8624, 0.983, 0.7073], ["Tm", 0.275, 0.6979, 0.8413], ["N", 0.3288, 0.159, 0.634], ["Zn", 0.2559, 0.0239, 0.8712], ["O", 0.422, 0.3696, 0.8599], ["Tm", 0.8419, 0.1519, 0.8869], ["O", 0.4881, 0.4907, 0.796], ["Tm", 0.598, 0.3197, 0.8492], ["O", 0.3567, 0.347, 0.6815], ["N", 0.8278, 0.5431, 0.7853], ["O", 0.6748, 0.8353, 0.6314], ["Zn", 0.85, 0.3291, 0.9487], ["O", 0.9707, 0.3696, 0.779], ["Zn", 0.9017, 0.591, 0.8221], ["Zn", 0.6402, 0.948, 0.7545], ["Tm", 0.409, 0.9834, 0.7925], ["O", 0.8748, 0.4389, 0.7296], ["O", 0.489, 0.7061, 0.8437], ["O", 0.2934, 0.8477, 0.6914], ["O", 0.233, 0.4874, 0.8202], ["O", 0.9488, 0.361, 0.9091], ["O", 0.9554, 0.1452, 0.6783], ["O", 0.7394, 0.9481, 0.8593], ["O", 0.5034, 0.9964, 0.6305], ["O", 0.2248, 0.3327, 0.9029], ["O", 0.6776, 0.3342, 0.9647], ["O", 0.6447, 0.0166, 0.9064], ["Zn", 0.0971, 0.98, 0.8012], ["Zn", 0.428, 0.5106, 0.8338], ["Tm", 0.73, 0.309, 0.773], ["O", 0.6598, 0.493, 0.687], ["Zn", 0.5126, 0.6697, 0.949], ["O", 0.6724, 0.6289, 0.742], ["Zn", 0.7039, 0.6126, 0.8824], ["O", 0.6474, 0.0732, 0.7882], ["Tm", 0.3388, 0.5168, 0.6602], ["O", 0.3111, 0.3887, 0.7499], ["O", 0.6659, 0.3977, 0.8954], ["O", 0.8866, 0.6672, 0.9102], ["O", 0.2427, 0.7386, 0.7943], ["O", 0.0025, 0.9971, 0.9641], ["O", 0.5562, 0.7702, 0.78], ["O", 0.7988, 0.2999, 0.8533], ["Tm", 0.9958, 0.8391, 0.6574], ["Tm", 0.6304, 0.9089, 0.8196], ["O", 0.168, 0.3337, 0.6309], ["O", 0.9538, 0.0241, 0.9022], ["Zn", 0.6853, 0.3443, 0.7071], ["O", 0.0365, 0.5701, 0.8452], ["N", 0.2447, 0.9966, 0.91], ["O", 0.1988, 0.5735, 0.7411], ["O", 0.9992, 0.494, 0.6304], ["Tm", 0.225, 0.9475, 0.7252], ["Zn", 0.671, 0.6767, 0.6559], ["Zn", 0.5375, 0.0884, 0.7217], ["O", 0.5062, 0.5176, 0.6314], ["Zn", 0.3578, 0.021, 0.9447], ["N", 0.8462, 0.0794, 0.7401], ["N", 0.1592, 0.8233, 0.632], ["O", 0.1634, 0.8428, 0.9644], ["Zn", 0.8935, 0.0098, 0.7723], ["N", 0.5869, 0.6469, 0.9085], ["O", 0.0421, 0.7711, 0.7401], ["Tm", 0.9476, 0.9704, 0.8538], ["N", 0.4919, 0.9967, 0.9638], ["O", 0.0089, 0.1967, 0.8501], ["Zn", 0.2553, 0.826, 0.9058], ["O", 0.8347, 0.1593, 0.9646], ["O", 0.2486, 0.0388, 0.7724], ["Tm", 0.7038, 0.6609, 0.786], ["O", 0.3304, 0.6455, 0.9631], ["Tm", 0.3392, 0.5723, 0.7774], ["Zn", 0.8237, 0.5013, 0.651], ["Zn", 0.0087, 0.6759, 0.9469], ["O", 0.8246, 0.672, 0.6296], ["O", 0.5035, 0.492, 0.9648], ["O", 0.4448, 0.9255, 0.8349], ["Zn", 0.3555, 0.7356, 0.7168], ["O", 0.3196, 0.6605, 0.6308], ["O", 0.1641, 0.3253, 0.9626], ["Tm", 0.5375, 0.8107, 0.8871], ["O", 0.1262, 0.9971, 0.6914], ["O", 0.963, 0.6422, 0.6781], ["Zn", 0.417, 0.4732, 0.8963], ["O", 0.5341, 0.2355, 0.805], ["N", 0.8835, 0.9025, 0.8047], ["Tm", 0.0508, 0.6144, 0.7672], ["O", 0.9984, 0.0077, 0.63], ["O", 0.3261, 0.1713, 0.9642], ["N", 0.6674, 0.3388, 0.6333], ["O", 0.1256, 0.4553, 0.683], ["O", 0.8123, 0.8067, 0.6865], ["O", 0.4335, 0.9147, 0.7439], ["Tm", 0.9992, 0.3603, 0.8248], ["Zn", 0.9928, 0.3243, 0.6527], ["Tm", 0.1727, 0.4907, 0.9325], ["O", 0.827, 0.6652, 0.965], ["Tm", 0.3986, 0.2752, 0.7751], ["O", 0.4477, 0.6409, 0.6976], ["Zn", 0.6494, 0.9929, 0.9481], ["Tm", 0.6625, 0.4829, 0.9385], ["Zn", 0.3319, 0.9864, 0.6482], ["Tm", 0.4844, 0.4766, 0.7177], ["Tm", 0.0246, 0.3579, 0.7263]]}, "definitions": "The barrier for holes is the channel's valence edge less the insulator's, and that for electrons is the insulator's conduction edge less the channel's. By our own rule, the glass's valence edge passes over one filled level for every 20 anions, which in oxides usually puts it 0.2 to 0.7 eV under the highest, and with nitrogen can put it further. Its conduction edge passes over up to as many empty levels that are spread over fewer than ten atoms.", "run_times": ["r²SCAN and HSE06 on the channel's crystal in our DFT code (8 atoms): 8 s on 16 vCPUs (Intel Xeon).", "melt, quench and vibrations of the glass with PET-MAD, 6 runs (115 atoms): 1,995 to 2,146 s each on 4 vCPUs (AMD EPYC).", "r²SCAN relaxation of the glass in our DFT code, 6 runs (115 atoms): 164 to 689 s each on 16 vCPUs (AMD EPYC, Intel Xeon).", "levels of the glass in our DFT code, once with HSE06 and twice with dielectric-dependent PBE0, 6 runs (115 atoms): 320 to 669 s each on 16 vCPUs (AMD EPYC, Intel Xeon).", "melt and quench of the insulator on the channel with PET-MAD, 10 runs (290 atoms): 926 to 1,637 s each on 16 vCPUs (AMD EPYC).", "r²SCAN relaxation of the stack in our DFT code, 10 runs (386 atoms): 389 to 880 s each on 16 vCPUs (AMD EPYC, Intel Xeon)."]}